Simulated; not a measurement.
{"formula": "CeOs2", "space_group": "P6_3/mmc", "property": "electric field gradients and quadrupole couplings", "method": {"name": "r²SCAN", "program": "dft", "known_error": "These runs use's own PAW data, which differ from the ground state's."}, "notes": ["The gradients are for atoms at rest. Vzz is the tensor's principal value of largest size. A coupling is the size of eQVzz/h, for the isotope's tabulated quadrupole moment Q (Stone, IAEA, INDC(NDS)-0833, 2021). A site's number counts its element's sites in the structure's order.", "Spin–orbit coupling is left out, which can move the gradients at and beside Ce and Os. In our tests it moved some heavy elements' by next to nothing, and Bi's in Bi₂Se₃ by over half.", "The remaining notes are on the crystal's structure and ground state.", "r²SCAN leaves the 4f electron of trivalent Ce at the Fermi level, which can make an insulator a metal. A partly filled 4f shell has several states in r²SCAN, and a calculation can end in one that is up to 0.1 eV per atom above the lowest."], "values": {"sites": {"Ce": {"Vzz_1e21_V_per_m2": null}, "Os1": {"Vzz_1e21_V_per_m2": -23.8, "asymmetry": 0.0, "Vzz_axis": "along c", "isotope": "189Os", "quadrupole_coupling_size_MHz": 495, "highest_NQR_line_MHz": 248}, "Os2": {"Vzz_1e21_V_per_m2": -22.7, "asymmetry": 0.02, "Vzz_axis": "at right angles to c", "isotope": "189Os", "quadrupole_coupling_size_MHz": 471, "highest_NQR_line_MHz": 236}}}, "structure": {"cell": {"a": 5.301, "c": 8.985}, "sites": [["Ce", "4f", "1/3", "2/3", 0.0704], ["Os", "2a", 0, 0, 0], ["Os", "6h", 0.8297, 0.6594, 0.25]], "relaxed_in": "r²SCAN", "starting_structure": "a calculated one from the Materials Project"}, "ground_state": {"method": "r²SCAN", "program": "dft", "energy_above_hull_meV_per_atom": 0, "magnetic_order": "none"}, "notes_on_the_results": {"notes": ["In 10²¹ V/m², Vzz comes out as +0.91 (asymmetry 0.00) at Ce. That isn't given as a value, since the f shell may be partly filled, and this calculation can't be relied on for which of its orbitals are filled.", "By Löwdin's projections in the DFT code, Os1's d orbitals hold 6.93 electrons, and dxy + dx²−y² − (dxz + dyz)/2 − dz² is +0.22, with z along the axis of Vzz; Os2's d orbitals hold 6.90 electrons, and dxy + dx²−y² − (dxz + dyz)/2 − dz² is +0.23, with z along the axis of Vzz. These counts move charge from anions to cations, so they compare only between sites with like neighbours, and to about 0.03 electron. A positive imbalance makes Vzz more positive, but uneven p orbitals, which aren't counted, often outweigh it.", "We haven't compared a gradient at Os1 and Os2 with measurement, so the known error doesn't cover it."]}, "run_times": {"this_property": ["r²SCAN single point with electric field gradients (12 atoms, 1,008 k-points): 40 s on 4 vCPUs (Intel Xeon).", "r²SCAN single point with electric field gradients on a coarser k-mesh as a check (12 atoms, 600 k-points): 58 s on 4 vCPUs (Intel Xeon).", "r²SCAN single point (12 atoms, 600 k-points): 80 s on 4 vCPUs (AMD EPYC).", "Together these used 12 vCPU-minutes."]}}